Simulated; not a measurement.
{"formula": "TlBSe3", "space_group": "Cc", "property": "Pockels effect", "method": {"name": "r²SCAN perturbation theory for χ⁽²⁾, the Raman tensors, the Born charges and the vibrations at Γ, in a clamped cell at 0 K and at low optical frequency", "program": "The DFT code, with our own scripts for combining those by Veithen, Gonze and Ghosez's formula", "known_error": "In our tests on three crystals whose gaps in r²SCAN are under 1.5 eV, CdSe's r was 0.9 times the measured one, GaAs's 1.4 times, and CuCl's had the wrong sign."}, "notes": ["r is in Voigt's notation, with x along a, y along b and z normal to both. Symmetry gives the entries that aren't listed, and all change sign in the inverted crystal.", "Each largest value is over all polarisations of the light and directions of the field. The field's sense, which isn't given, is the one that makes r positive, and its parts' signs follow that.", "A field E changes the refractive index n by −n³rE/2.", "The electrons' and the ions' parts are given for the six largest entries only.", "The tests that give the known error had no compound of Tl.", "The values leave out spin–orbit coupling."], "caution": "The crystal's structure or ground state is in some doubt; see the notes after the results.", "values": {"largest_r_pm_per_V": 8.71, "largest_n3r_pm_per_V": 192, "largest_n3r_over_the_permittivity_along_the_field_pm_per_V": 9.94, "of_the_largest_r": {"light_polarised": "at θ = 46° from z and φ = 180° from x", "field": "at θ = 87° from z and φ = 180° from x", "electrons_part_pm_per_V": 2.85, "ions_part_pm_per_V": 5.87, "clamped_permittivity_along_the_field": 19.4, "vibrations_that_give_most": [{"frequency_cm-1": 38, "part_pm_per_V": 3.9, "kinetic_energy": "54% on Tl and 44% on Se"}, {"frequency_cm-1": 30, "part_pm_per_V": 1.54, "kinetic_energy": "97% on Tl"}]}, "of_the_largest_n3r": {"light_polarised": "at θ = 37° from z and φ = 180° from x", "field": "at θ = 85° from z and φ = 0° from x", "refractive_index": 2.824, "r_pm_per_V": 8.52, "electrons_part_pm_per_V": 2.61, "ions_part_pm_per_V": 5.92, "vibrations_that_give_most": [{"frequency_cm-1": 38, "part_pm_per_V": 4.12, "kinetic_energy": "54% on Tl and 44% on Se"}, {"frequency_cm-1": 30, "part_pm_per_V": 1.47, "kinetic_energy": "97% on Tl"}]}, "of_the_largest_n3r_over_the_permittivity": {"light_polarised": "at θ = 44° from z and φ = 180° from x", "field": "at θ = 71° from z and φ = 180° from x", "refractive_index": 2.788, "r_pm_per_V": 8.32, "electrons_part_pm_per_V": 2.64, "ions_part_pm_per_V": 5.68, "clamped_permittivity_along_the_field": 18.2, "vibrations_that_give_most": [{"frequency_cm-1": 38, "part_pm_per_V": 3.49, "kinetic_energy": "54% on Tl and 44% on Se"}, {"frequency_cm-1": 30, "part_pm_per_V": 1.63, "kinetic_energy": "97% on Tl"}]}, "r_pm_per_V": {"r62": 5.69, "r51": 5.51, "r13": 4.09, "r33": -3.8, "r31": -3.22, "r11": -3.16, "r42": -0.93, "r23": 0.74, "r53": -0.23, "r21": -0.22}, "electrons_parts_pm_per_V": {"r62": -0.83, "r51": 1.82, "r13": 2.31, "r33": -3.62, "r31": -0.31, "r11": -1.68}, "ions_parts_pm_per_V": {"r62": 6.51, "r51": 3.69, "r13": 1.77, "r33": -0.19, "r31": -2.92, "r11": -1.47}, "refractive_indices_for_light_polarised": {"at θ = 75° from z and φ = 0° from x": 2.547, "along b": 2.612, "at θ = 15° from z and φ = 180° from x": 2.878}}, "structure": {"cell": {"a": 7.366, "b": 12.324, "c": 6.207, "beta": 116.77}, "sites": [["Tl", "4a", 0, 0.169, 0], ["B", "4a", 0.0341, 0.4774, 0.5981], ["Se", "4a", 0.208, 0.4481, 0.9583], ["Se", "4a", 0.2748, 0.066, 0.5415], ["Se", "4a", 0.4214, 0.1643, 0.9096]], "relaxed_in": "r²SCAN", "starting_structure": "a measured one from the Crystallography Open Database"}, "ground_state": {"method": "r²SCAN", "program": "dft", "energy_above_hull_meV_per_atom": 5, "magnetic_order": "none"}, "notes_on_the_results": {"notes": ["The electrons' response keeps r²SCAN's own gap, which is about 1.2 eV on its k-mesh, though a mesh can miss the band edges. The cell is clamped, as above its acoustic resonances, so the part that a piezoelectric strain adds is left out.", "The remaining notes are on the crystal's structure and ground state.", "An estimate puts this formula's other structure higher. It rests on a stored DFT result in the DFT code's r²SCAN+rVV10, shifted by a fit to the scale of the DFT code's r²SCAN. Only the shift depends on a structure that a learned potential relaxed.", "Without spin–orbit coupling, a narrow gap in r²SCAN of a compound of Sb, Te, Hg or Tl can be too wide as well as too narrow."]}, "run_times": {"this_property": ["r²SCAN DFPT Raman tensors and χ⁽²⁾ with their ground state (10 atoms, 4×4×4 k-mesh, 150-point k-mesh for the density and further k-points of its own for the field's response): 6.0 min on 16 vCPUs (Intel Xeon).", "r²SCAN DFPT Γ-point phonons, permittivity and Born charges with their ground state (10 atoms, 60 k-points, further k-points of its own for the field's response): 66 s on 16 vCPUs (AMD EPYC).", "r²SCAN DFPT Γ-point phonons with their ground state (10 atoms, 252 k-points): 75 s on 16 vCPUs (AMD EPYC).", "Together these used 2.2 vCPU-hours."]}}